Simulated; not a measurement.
{"formula": "CaSc2O4", "space_group": "Cmcm", "property": "point defect", "of": {"defect": "interstitial H"}, "method": {"name": "r²SCAN supercell at one k-point, searched from several starting structures in PBEsol, corrected for its size, and set against HSE06's band edges", "program": "VASP 6.6.1, with our DFT code for the band edges and the permittivity, and pydefect 0.10.1 for the correction", "known_error": "Hydrogen's levels were 0.07 eV from measured ones on average in eight semiconductors, though in wide gaps it came out deep where a shallow state is also seen; formation energies were 0.5 eV off for Schottky and Frenkel pairs, nearly all in halides, and a like calculation of neutral oxygen vacancies was 0.8 eV off."}, "notes": ["Charges from +1 to −1 were calculated, in a supercell of 98 atoms whose images lie 10.3 Å apart. There, at one mean-value k-point, away from Γ, VASP relaxed eleven defect structures with PBEsol, and then, with r²SCAN, the best at each charge that the defect held. A relaxation stops, often at its first step in the second functional, once it is predicted to gain under 4 meV more in the first or 8 meV in the second, and that gain is counted. One that runs out of steps may have up to 50 meV left. The size correction (after Kumagai and Oba) uses a static permittivity of 18 to 23 by axis.", "Only its likeliest places were calculated, so a lower one may have been missed. Only the nearest neighbours are listed, so longer bonds may be left out. HSE06 often makes so wide a gap too narrow, by a few tenths of an eV or, in the widest, by over 2 eV, so levels may lie further from one edge or both than is given, and one just inside the true gap may be missed. The edges' error also passes into the formation energies of charged states, and of those with a shallow or localised carrier.", "The remaining notes are on the crystal's structure and ground state.", "The gap in r²SCAN is typically 20 to 30% too narrow, by our tests."], "values": {"host_band_gap_eV": 4.49, "stable_charges": [1, -1], "transition_levels": [{"charges": "+1/-1", "above_valence_band_eV": 4.13, "below_conduction_band_eV": 0.36}], "formation_energy_with_fermi_level_at_valence_band_top_eV": {"+1": -1.99, "-1": 6.26}, "formation_energy_with_fermi_level_in_mid_gap_eV": 0.25, "growth_for_these_energies": {"favours_the_defect": "most", "chemical_potentials_from_elements_at_0_K_eV": {"H": -0.71}, "in_equilibrium_with": ["H₂ gas at 1000 K and 1 bar"]}}, "structure": {"cell": {"a": 3.111, "b": 10.277, "c": 10.363}, "sites": [["Ca", "4c", 0, 0.1121, 0.25], ["Sc", "8f", 0, 0.3663, 0.0724], ["O", "4a", 0, 0, 0], ["O", "4c", 0, 0.4505, 0.25], ["O", "8f", 0, 0.2657, 0.61]], "relaxed_in": "r²SCAN", "starting_structure": "a calculated one from the Alexandria database"}, "ground_state": {"method": "r²SCAN", "program": "our DFT code", "energy_above_hull_meV_per_atom": 16, "magnetic_order": "none"}, "notes_on_the_results": {"notes": ["Aligned by the mean electrostatic potential, HSE06's valence-band top lies 0.70 eV below r²SCAN's, and its conduction-band bottom 0.46 eV above r²SCAN's, whose gap is 3.32 eV with the supercell's settings. Unless it is said below, a deep level stays put while those edges move, so its depth changes by that edge's shift.", "The level (+1/−1) takes more than one electron at once (negative U), and there the charge 0 lies 0.33 eV higher by a hydrogen-like estimate.", "At a charge of +1, it has 1 O at 1.00 Å. At a charge of −1, it has 2 Sc at 1.82 Å, 1 Ca at 1.90 Å and 1 O at 2.02 Å.", "H₂ is taken as no richer than at 1000 K and 1 bar, and all else is at 0 K. Steam and hydrogen's other gaseous compounds are counted only as solids at 0 K, so in a crystal that hydrogen reduces easily the true formation energy is higher. With the Fermi level less than 1.99 eV above the valence-band top its energy is below zero, so it would form until it had pushed the Fermi level back.", "The remaining notes are on the crystal's structure and ground state.", "The crystal lies 16 meV per atom above another structure of this formula, a measured one (COD 1528585) in space group Pnma."]}, "run_times": {"this_property": ["Our DFT code, r²SCAN single point (14 atoms, 80 k-points): 13 s on 4 vCPUs (AMD EPYC).", "Our DFT code, HSE06 single point (14 atoms, 48 k-points): 42 s on 16 vCPUs (AMD EPYC).", "Our DFT code, r²SCAN single point with band energies (14 atoms, 108 k-points, bands at 4 k-points): 12 s on 4 vCPUs (AMD EPYC).", "Our DFT code, r²SCAN DFPT Γ-point phonons, permittivity and Born charges with their ground state (14 atoms, 80 k-points, further k-points of its own for the field's response): 26 s on 16 vCPUs (AMD EPYC).", "pydefect, finite-size charge corrections, 13 runs: 2 to 3 s each on 4 vCPUs (AMD EPYC), summing to 31 s.", "Its runs, timed or not, include those on the perfect crystal, and any on an element, but not those behind its hull of competing phases."]}}